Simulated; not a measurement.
{"title": "Selective deposition: binding and first reactions of HfCl₄ [hafnium tetrachloride] on methylated amorphous SiO₂ (a model of SiOCH), with 2.8 Si–CH₃ and 1.4 OH per nm²", "notation": "A star marks what is bound to the surface.", "series": [{"series": "Selective deposition: HfCl₄ [hafnium tetrachloride] on each surface", "what_changes": "the surface"}, {"series": "Selective deposition: each precursor on methylated amorphous SiO₂ (a model of SiOCH), with 2.8 Si–CH₃ and 1.4 OH per nm²", "what_changes": "the precursor"}], "method": {"slab": "The slab was cut from a glass that the learned potential PET-MAD-S 1.6 quenched from the melt, and that r²SCAN+rVV10 relaxed to zero stress. Its lower part is held, and the cut bonds there are capped with H or OH. That potential chose which silanols to condense, and CH₃ then took the place of four of the six OH that were left. One OH lies in the open, and the other is sheltered, on a Si that also bears a CH₃. r²SCAN+rVV10 relaxed that, and found none of a learned potential's annealed forms lower. For this record DFT relaxed all but the 34 held atoms of the slab's 109 (Si₂₉C₄H₂₀O₅₆), in a periodic cell of 12.05 by 12.04 Å at 91° (1.45 nm²) that is 30 Å high.", "dft": "Plane-wave PAW DFT, with a cutoff of 540 eV (around which the plane waves fade out), the Γ point alone, Gaussian smearing of 0.01 eV and a dipole correction. Each gas is one molecule in a box, at the same cutoff. Structures were converged on r²SCAN+rVV10's own forces, to 0.03 eV/Å unless a doubt says otherwise, by our optimiser, in which a learned potential only chooses the next point. Each energy is then a single point with a search for lower electronic states, magnetic ones included. The values in HSE06-D3(BJ), optB88-vdW, rev-vdW-DF2 and ωB97M-V are such single points on r²SCAN+rVV10's structures, and not those methods' own minima or saddles.", "search_for_poses": "Poses of the whole molecule were proposed by the learned potential PET-MAD-S 1.6.0 and another learned potential, from 208 starts and by brief heating. DFT relaxed 7 of the lowest. The bound state is the lowest that stayed whole, of those and of the reactions' own starts, and a lower one may exist.", "search_for_reactions": "The sorts of reaction were chosen by rule, from the molecule's groups and the face's sites. Each was searched with the potential PET-MAD (PET-MAD-S 1.6, learned from r²SCAN without spin), with D3(BJ) added, from many docked starts at a few sites of each kind and from the lowest poses, by climbing from half-made bonds and by driving them. A second search with a learned potential proposed further paths. DFT followed the likeliest paths of the likeliest sorts, going by their tops and by how firmly their products are held. A product is its own path's, and a lower one may lie at another site. A saddle has a negative curvature in DFT, and was followed down on both sides. No barrier was searched for between the gas, the bound state and a path's own start. A lower path, or another reaction altogether, may exist.", "warnings": "The optimiser's points go through the program's interface for dynamics, which can warn of a trajectory's energy whenever the search jumps to an unrelated structure. A real change of electronic state at a given structure shows against its single point, and is then listed as a doubt.", "states": "All of these are r²SCAN+rVV10's, unless a key names another method. An atom's number is its place in the cell, and a bonded neighbour is any atom within about 1.3 times the sum of the covalent radii, which at a saddle can be a mere contact. Energies count from the surface before the step, with any arriving gas far away. An imaginary wavenumber is from DFT's curvature along a direction that the optimiser's model gave, so its size is a lower limit. A slab's gap and edges are those of the whole thin slab at its k-points, surface states and underside included, so they aren't the material's own. Where a molecule has no bound empty level, its LUMO is a state of its box. The dipole is the whole cell's, and is positive where its positive end is on top. Lists of vibrations hold the other atoms still, and so can give a smaller imaginary one. Positions are those of the molecule and the atoms that hold it, with the vacuum along +z."}, "known_errors": ["This method's transition states missed our check against measurements: r²SCAN+rVV10 put 18 of 19, mostly of small molecules on silicon and metals, lower against the gas than experiments do, and was off by 0.38 eV on average (76% of their mean size, or 3.7 decades in a rate at 250 °C), and rev-vdW-DF2 by 0.30 eV (59%). A second check judged r²SCAN+rVV10's mean errors by pass marks that we fixed beforehand. Its measurements are mostly of small molecules, and its desorptions mostly of weakly bound ones, near 200 K. The 55 free-energy barriers to desorption from metals were 22% off, mostly too high, which passes, but is no better than guessing one value for all (rev-vdW-DF2 was 30% off, mostly too low, and misses). Without Au and Ag r²SCAN+rVV10's error is 32%, which would miss. The 31 on bare oxides and graphite were 18% off, which passes (rev-vdW-DF2 was 29% off, and misses). The 20 prefactors of desorption were 1.5 decades off, mostly too high, which only just passes, but is no better than guessing one value for all. The 16 free-energy barriers to a first reaction on metals were 26% off, mostly too low, which misses (rev-vdW-DF2 was 26% off, mostly too low, and misses). The 14 free-energy barriers to a layer's decomposition on metals were 51% off, mostly too high, which misses, and is no better than guessing one value for all (rev-vdW-DF2 was 50% off, and misses). The worst was four times too high, in a perfect layer that left its fragments no free site, and 3 more layers gave no value. The 10 chances that a precursor reacts at a collision were 4.2 decades off, too high in 8, which misses, and is no better than guessing one value for all (rev-vdW-DF2 was 4.0 decades off, too high in 8, and misses). About half of those references are our estimates from the dose that saturates a face, whereas the calculation is for its best site. The 12 chances that H₂ or CH₄ reacts at a collision with a metal were 1.6 decades off, too high in 12, which passes (rev-vdW-DF2 was 1.0 decades off, too high in 10, and passes). The 43 full layers' densities were 27% off, which misses. On metals the outcome was right for 42 of 43 molecules that react on heating, and 18 of 27 that leave whole, which misses. Another 5 of its slowest cases hadn't ended. No rate was checked for a precursor of Mo, Ru or Hf, on a native oxide, or for any precursor on a layer.", "In r²SCAN+rVV10, 39 bound states moved by 0.02 eV on average (1% of the binding), and by 0.2 eV at most. The tops of 34 fastest reactions moved by 0.11 eV (11% of the barrier): four were lower by 0.1 to 0.5 eV, and three were higher, the worst by 0.8 and 1.2 eV. Once a slower reaction's top fell by 0.5 eV, which made it the fastest. Both searches share their potentials and their rules for sites, so they can miss the same path.", "Outside the rates, energies are electronic ones, extrapolated to no smearing, with no zero-point, thermal or entropy terms and no spin–orbit coupling. They hold for this slab and coverage, and the slab's size wasn't varied for this case.", "The face is one ideal slab, without steps, defects or impurities other than any that its description names, and it carries one such molecule in each cell.", "These are calculated steps on ideal slabs, and no forecast of whether or where a film grows, even where the methods agree. A rule that we built on such steps called 22 of 50 published cases of selective deposition rightly (44%), where always saying “no selectivity” gets 25.", "The SiOCH slab may not be in its lowest form. "], "doubts": ["This is one patch of 1.5 nm² of one glass, whose sites differ from each other and from other patches'. It has strained small rings, and hollows about 5 Å deep. Its methyls are all on top, where a real low-k film also has them inside, and often pores."], "binding": {"value": {"quantity": "adsorption energy, which is negative where it binds. With its sign turned it's the barrier to desorption, if none lies in the way of adsorption", "eV": {"r²SCAN+rVV10": -0.98, "HSE06-D3(BJ)": -1.08, "optB88-vdW": -1.02, "rev-vdW-DF2": -0.8, "ωB97M-V": -1.1}, "agreement": "The slab's 5 methods with dispersion agree on the sign, and span 0.30 eV, or 31% of r²SCAN+rVV10's value."}, "relaxed_poses_above_the_lowest_in_r²SCAN+rVV10_eV": "0.00, 0.00, 0.04, 0.04, 0.09, 0.09, 0.13. These are the relaxations' own energies, before any search for a lower magnetic state.", "held_by": "2 bonds between its Hf and the face's O and 1 hydrogen bond between its Cl and the face's H", "shortest_distances_Å": {"its Hf to the face's O": 2.38, "its Cl to the face's H": 2.38}, "its_most_stretched_bond": "Hf–Cl, by 6%", "states": {"the surface alone": {"bonded_neighbours_Å": {"O73": "Si75 1.61, Si67 1.63", "O76": "Si67 1.60, Si69 1.62"}, "bader_charges_e": {"O73": -1.67, "O76": -1.67}, "gap_eV": {"r²SCAN+rVV10": 6.29, "HSE06-D3(BJ)": 7.33}, "band_edges_from_the_vacuum_eV": {"r²SCAN+rVV10": {"highest_filled": -7.73, "lowest_empty": -1.43}, "HSE06-D3(BJ)": {"highest_filled": -8.57, "lowest_empty": -1.24}}, "dipole_e_Å": -0.13}, "the free molecule": {"bonded_neighbours_Å": {"Hf110": "Cl114 2.30, Cl111 2.30, Cl113 2.30, Cl112 2.30"}, "bader_charges_e": {"Hf110": 2.39}, "homo_lumo_gap_eV": {"r²SCAN+rVV10": 5.88, "HSE06-D3(BJ)": 6.82}}, "the bound molecule": {"bonded_neighbours_Å": {"O73": "Si75 1.66, Si67 1.67, Hf110 2.39", "O76": "Si67 1.63, Si69 1.67, Hf110 2.38", "Hf110": "Cl113 2.32, Cl114 2.32, Cl111 2.39, Cl112 2.43, O76 2.38, O73 2.39"}, "bader_charges_e": {"O73": -1.67, "O76": -1.67, "Hf110": 2.5, "sum over the atoms from the gas": -0.06}, "gap_eV": {"r²SCAN+rVV10": 5.2, "HSE06-D3(BJ)": 6.16}, "dipole_e_Å": -0.96}}, "vibrations": {"method": "r²SCAN+rVV10, harmonic, with imaginary wavenumbers written as negative", "moving_atoms": "Cl4HfO2Si", "zero_point_energy_less_the_reactants_eV": 0.01, "wavenumbers_per_cm": [988, 905, 746, 724, 596, 453, 416, 379, 375, 369, 350, 330, 298, 140, 138, 127, 118, 106, 91, 68, 53, 47, 33, 24]}, "positions_Å": "Si67 15.58 -1.74 13.85; Si69 18.21 -0.80 14.44; O73 14.54 -2.51 14.89; Si75 13.37 -3.56 14.35; O76 16.70 -1.32 14.94; Hf110 15.56 -1.87 16.95; Cl111 16.62 -3.98 16.59; Cl112 14.32 0.14 16.39; Cl113 13.95 -2.68 18.40; Cl114 17.22 -0.86 18.22"}, "reactions": [{"sort": "exchange of its Cl with the face's O–H", "equation": "O–H* + HfCl₄ → O–HfCl₃* + HCl", "reacting_bonds": {"where_the_path's_search_began": "at an OH bonded to one Si, with that group's own hydrogen", "bonds_to_form": ["H107–Cl113", "Hf110–O106"], "bonds_to_break": ["O106–H107"], "bonds_free_to_break_or_stay": ["Hf110–Cl113"]}, "outcome": "One saddle was found on the path. The product has a lower form, which a learned potential found and DFT relaxed, and the way to it wasn't calculated.", "values": [{"quantity": "barrier, from the bound molecule to the highest saddle", "eV": {"r²SCAN+rVV10": 0.69, "HSE06-D3(BJ)": 0.69, "optB88-vdW": 0.64, "rev-vdW-DF2": 0.59, "ωB97M-V": 0.88}, "agreement": "The slab's 5 methods with dispersion span 0.29 eV, or 42% of r²SCAN+rVV10's value."}, {"quantity": "energy of the highest saddle, from the reactants apart", "eV": {"r²SCAN+rVV10": -0.29, "HSE06-D3(BJ)": -0.39, "optB88-vdW": -0.39, "rev-vdW-DF2": -0.22, "ωB97M-V": -0.22}, "agreement": "The slab's 5 methods with dispersion agree on the sign, and span 0.17 eV, or 59% of r²SCAN+rVV10's value."}, {"quantity": "reaction energy with all the products on the surface, from the reactants apart", "eV": {"r²SCAN+rVV10": -0.51, "HSE06-D3(BJ)": -0.66, "optB88-vdW": -0.66, "rev-vdW-DF2": -0.45, "ωB97M-V": -0.6}, "agreement": "The slab's 5 methods with dispersion agree on the sign, and span 0.21 eV, or 41% of r²SCAN+rVV10's value."}, {"quantity": "reaction energy with the by-product in the gas, from the reactants apart", "eV": {"r²SCAN+rVV10": -0.18, "HSE06-D3(BJ)": -0.32, "optB88-vdW": -0.29, "rev-vdW-DF2": -0.17, "ωB97M-V": -0.25}, "agreement": "The slab's 5 methods with dispersion agree on the sign, and span 0.15 eV, or 83% of r²SCAN+rVV10's value."}, {"quantity": "the same, with the product in its settled form", "eV": {"r²SCAN+rVV10": -0.28, "HSE06-D3(BJ)": -0.46, "optB88-vdW": -0.42, "rev-vdW-DF2": -0.26, "ωB97M-V": -0.36}, "agreement": "The slab's 5 methods with dispersion agree on the sign, and span 0.20 eV, or 71% of r²SCAN+rVV10's value."}, {"quantity": "desorption energy of the by-product, which includes the surface's relaxation afterwards, with no barrier searched for", "eV": {"r²SCAN+rVV10": 0.34, "HSE06-D3(BJ)": 0.33, "optB88-vdW": 0.37, "rev-vdW-DF2": 0.27, "ωB97M-V": 0.35}, "agreement": "The slab's 5 methods with dispersion agree on the sign, and span 0.10 eV, or 29% of r²SCAN+rVV10's value."}], "states": [{"state": "the path's start", "is": "a minimum", "energy_eV": -0.86, "lengths_Å": {"H107–Cl113": 2.52, "Hf110–O106": 2.32, "O106–H107": 0.97, "Hf110–Cl113": 2.36}, "bonded_neighbours_Å": {"O106": "H107 0.97, Si71 1.67, Hf110 2.32", "H107": "O106 0.97", "Hf110": "Cl111 2.32, Cl112 2.32, Cl114 2.34, Cl113 2.36, O106 2.32", "Cl113": "Hf110 2.36"}, "bader_charges_e": {"O106": -1.45, "H107": 0.63, "Hf110": 2.46, "Cl113": -0.64, "sum over the atoms from the gas": -0.03}, "gap_eV": {"r²SCAN+rVV10": 5.39, "HSE06-D3(BJ)": 6.35}, "dipole_e_Å": -0.79}, {"state": "the saddle", "is": "a saddle", "energy_eV": -0.29, "lengths_Å": {"H107–Cl113": 1.45, "Hf110–O106": 2.02, "O106–H107": 1.35, "Hf110–Cl113": 2.75}, "angles_deg": {"O106–H107–Cl113": 147, "Hf110–Cl113–H107": 60, "H107–O106–Hf110": 87, "Cl113–Hf110–O106": 66}, "imaginary_wavenumber_per_cm": 437, "bonded_neighbours_Å": {"O106": "Si71 1.64, Hf110 2.02", "H107": "Cl113 1.45", "Hf110": "O106 2.02, Cl111 2.31, Cl112 2.31, Cl114 2.32, Cl113 2.75", "Cl113": "H107 1.45, Hf110 2.75"}, "bader_charges_e": {"O106": -1.47, "H107": 0.49, "Hf110": 2.49, "Cl113": -0.54}, "gap_eV": {"r²SCAN+rVV10": 5.3, "HSE06-D3(BJ)": 6.42}, "dipole_e_Å": -0.49}, {"state": "the path's end", "is": "a minimum", "energy_eV": -0.51, "lengths_Å": {"H107–Cl113": 1.29, "Hf110–O106": 1.91, "O106–H107": 2.85, "Hf110–Cl113": 3.14}, "bonded_neighbours_Å": {"O106": "Si71 1.61, Hf110 1.91", "H107": "Cl113 1.29", "Hf110": "O106 1.91, Cl114 2.32, Cl111 2.32, Cl112 2.33, Cl113 3.14", "Cl113": "H107 1.29, Hf110 3.14"}, "bader_charges_e": {"O106": -1.48, "H107": 0.32, "Hf110": 2.49, "Cl113": -0.29}, "gap_eV": {"r²SCAN+rVV10": 5.68, "HSE06-D3(BJ)": 6.76}, "dipole_e_Å": -0.54}, {"state": "the surface after the step", "is": "a minimum", "lengths_Å": {"Hf110–O106": 1.9}, "bonded_neighbours_Å": {"O106": "Si71 1.62, Hf110 1.90", "Hf110": "O106 1.90, Cl111 2.31, Cl114 2.32, Cl112 2.32"}, "bader_charges_e": {"O106": -1.46, "Hf110": 2.48}, "gap_eV": {"r²SCAN+rVV10": 5.59, "HSE06-D3(BJ)": 6.73}, "band_edges_from_the_vacuum_eV": {"r²SCAN+rVV10": {"highest_filled": -7.94, "lowest_empty": -2.35}, "HSE06-D3(BJ)": {"highest_filled": -8.76, "lowest_empty": -2.03}}, "dipole_e_Å": -0.31}, {"state": "the leaving gas", "is": "a molecule of HCl", "lengths_Å": {"H107–Cl113": 1.28}, "bonded_neighbours_Å": {"H107": "Cl113 1.28", "Cl113": "H107 1.28"}, "bader_charges_e": {"H107": 0.29, "Cl113": -0.29}, "homo_lumo_gap_eV": {"r²SCAN+rVV10": 7.77, "HSE06-D3(BJ)": 8.29}}, {"state": "the settled product", "bonded_neighbours_Å": {"O106": "Si71 1.62, Hf110 1.90", "Hf110": "O106 1.90, Cl111 2.31, Cl112 2.32, Cl114 2.32"}, "bader_charges_e": {"O106": -1.46, "Hf110": 2.48}, "gap_eV": {"r²SCAN+rVV10": 5.64, "HSE06-D3(BJ)": 6.81}, "dipole_e_Å": -0.29}], "vibrations_at_its_top": {"method": "r²SCAN+rVV10, harmonic, with imaginary wavenumbers written as negative", "moving_atoms": "HCl4HfO", "zero_point_energy_less_the_reactants_eV": -0.12, "wavenumbers_per_cm": [1452, 876, 785, 654, 391, 384, 369, 282, 270, 159, 125, 122, 115, 95, 85, 64, 33, 18, 14, 11, -394]}, "positions_Å": {"the saddle": "Si71 10.30 0.69 14.44; O106 11.29 0.87 15.74; H107 12.57 1.26 15.61; Hf110 11.74 0.36 17.65; Cl111 12.96 -1.56 18.05; Cl112 12.01 2.04 19.22; Cl113 13.88 1.38 16.23; Cl114 9.58 -0.36 18.09", "the surface after the step": "Si71 10.30 0.68 14.46; O106 11.18 0.82 15.82; Hf110 11.59 0.48 17.64; Cl111 13.32 -1.04 17.73; Cl112 12.16 2.47 18.67; Cl114 9.66 -0.40 18.59"}}], "rates": {"about": "Rates are by transition-state theory, from each named method's energies on r²SCAN+rVV10's structures, with a value for each temperature. The spread is the range of the methods' logarithms. rev-vdW-DF2 and optB88-vdW are close kin, so their agreement shows little. Gases are ideal, with their translation, rigid rotation, symmetry number and spin. Calculated vibrations are r²SCAN+rVV10's harmonic ones, of the whole molecule and of the surface's light atoms that it engages. A small imaginary one counts as real, and any under 50 cm⁻¹ is raised to that. Every site is taken to cover 0.2 nm², to match the calculated one, to ignore its neighbours and to trap each molecule that strikes it while it's empty. Desorption follows from that by detailed balance. “At once” marks a constant over kT/h, about 10¹³ s⁻¹, where this theory fails and no spread is given. A reaction's rate is how fast an unreacted site is converted for good, if that were its only reaction. A product can fall back until its by-product leaves, or until a further step uses it up, which is assumed to take a second. Only the time that a site spends unreacted is counted, so a rate can exceed that step's. The rate includes the wait for a molecule, so it can't exceed the collisions, and methods that all reach that limit may still differ on the barrier. Tunnelling, other conformers and a weakly bound molecule's free gliding are left out, so the spread isn't the whole error. These are single steps on an ideal face, and not rates of growth.", "celsius": [150, 250, 350, 450], "gas_pressure_Pa": 10, "log10_collisions_with_a_site_per_second": [4.2, 4.1, 4.1, 4.0], "the_whole_molecule": {"vibrations": "calculated", "entropy_of_adsorption_J_per_mol_K_at_250_C_and_1_bar": -170, "desorption": {"log10_prefactor_per_second_at_250_C": 16.8, "arrhenius_activation_energy_eV_at_250_C": {"r²SCAN+rVV10": 0.88, "rev-vdW-DF2": 0.7, "optB88-vdW": 0.92, "HSE06-D3(BJ)": 0.98, "ωB97M-V": 0.99}, "log10_rate_constant_per_second": {"r²SCAN+rVV10": [6.3, 8.3, 9.6, 10.6], "rev-vdW-DF2": [8.4, 10.0, 11.1, 11.8], "optB88-vdW": [5.8, 7.9, 9.3, 10.3], "HSE06-D3(BJ)": [5.1, 7.3, 8.8, 9.9], "ωB97M-V": [4.9, 7.2, 8.7, 9.8], "spread": [3.5, 2.8, 2.4, 2.0]}}, "log10_share_of_sites_taken_if_it_did_not_react": {"r²SCAN+rVV10": [-2.1, -4.2, -5.6, -6.5], "rev-vdW-DF2": [-4.3, -5.9, -7.0, -7.8], "optB88-vdW": [-1.6, -3.8, -5.2, -6.3], "HSE06-D3(BJ)": [-1.0, -3.2, -4.8, -5.9], "ωB97M-V": [-0.8, -3.1, -4.6, -5.8], "spread": [3.5, 2.8, 2.4, 2.0]}}, "reactions": [{"equation": "O–H* + HfCl₄ → O–HfCl₃* + HCl", "vibrations": "calculated", "over_its_transition_state_from_the_bound_molecule": {"log10_prefactor_per_second_at_250_C": 12.4, "arrhenius_activation_energy_eV_at_250_C": {"r²SCAN+rVV10": 0.56, "rev-vdW-DF2": 0.46, "optB88-vdW": 0.51, "HSE06-D3(BJ)": 0.56, "ωB97M-V": 0.75}, "log10_rate_constant_per_second": {"r²SCAN+rVV10": [5.7, 7.0, 7.8, 8.5], "rev-vdW-DF2": [6.9, 8.0, 8.7, 9.2], "optB88-vdW": [6.4, 7.5, 8.3, 8.9], "HSE06-D3(BJ)": [5.7, 7.0, 7.9, 8.5], "ωB97M-V": [3.5, 5.2, 6.4, 7.2], "spread": [3.4, 2.8, 2.3, 2.0]}}, "log10_reverse_rate_constant_per_second": {"r²SCAN+rVV10": [9.0, 9.4, 9.6, 9.8], "rev-vdW-DF2": [9.0, 9.3, 9.6, 9.8], "optB88-vdW": [8.4, 8.9, 9.2, 9.4], "HSE06-D3(BJ)": [8.5, 9.0, 9.3, 9.5], "ωB97M-V": [7.2, 7.9, 8.4, 8.7], "spread": [1.8, 1.5, 1.2, 1.1]}, "desorption_of_its_by_product": {"log10_prefactor_per_second_at_250_C": 14.0, "arrhenius_activation_energy_eV_at_250_C": {"r²SCAN+rVV10": 0.25, "rev-vdW-DF2": 0.18, "optB88-vdW": 0.28, "HSE06-D3(BJ)": 0.24, "ωB97M-V": 0.26}, "log10_rate_constant_per_second": {"r²SCAN+rVV10": [11.0, 11.6, 11.9, 12.2], "rev-vdW-DF2": [11.8, 12.2, 12.5, 12.6], "optB88-vdW": [10.6, 11.3, 11.7, 12.0], "HSE06-D3(BJ)": [11.0, 11.6, 12.0, 12.2], "ωB97M-V": [10.8, 11.4, 11.8, 12.1], "spread": [1.2, 0.9, 0.8, 0.6]}}, "log10_chance_that_a_colliding_molecule_reacts_before_it_leaves": {"r²SCAN+rVV10": [-0.7, -1.4, -1.8, -2.1], "rev-vdW-DF2": [-1.5, -2.0, -2.4, -2.6], "optB88-vdW": [-0.1, -0.6, -1.1, -1.5], "HSE06-D3(BJ)": [-0.1, -0.5, -1.0, -1.4], "ωB97M-V": [-1.4, -2.0, -2.4, -2.6], "spread": [1.4, 1.5, 1.4, 1.2]}, "log10_rate_per_site_per_second": {"r²SCAN+rVV10": [3.4, 2.7, 2.3, 1.9], "rev-vdW-DF2": [2.7, 2.1, 1.7, 1.4], "optB88-vdW": [4.0, 3.6, 3.0, 2.6], "HSE06-D3(BJ)": [4.1, 3.6, 3.1, 2.6], "ωB97M-V": [2.7, 2.1, 1.7, 1.4], "spread": [1.4, 1.5, 1.4, 1.2]}}]}, "run_times": ["placing of the adsorbate's starts, by geometry alone: 2 s on 4 vCPUs (Intel Xeon).", "relaxations with a learned potential, and not DFT, 2 runs (114 atoms): 2 to 34 s each on one shared H100.", "anneals by molecular dynamics, and relaxations with a learned potential, and not DFT, 2 runs (112 to 114 atoms): 37 to 53 s each on one shared H100.", "search for poses with the learned potential PET-MAD-S 1.6.0 and D3 (114 atoms): 1,427 s on 16 vCPUs (AMD EPYC).", "r²SCAN+rVV10 relaxation, with the learned potential PET-MAD choosing the steps, 12 runs (109 to 114 atoms): 37 to 130 s each on 16 vCPUs (AMD EPYC).", "r²SCAN+rVV10 single point, with a search for lower electronic states, 9 runs (109 to 114 atoms): 42 to 89 s each on 16 vCPUs (AMD EPYC).", "r²SCAN+rVV10 relaxation of a molecule in the DFT code, with the learned potential PET-MAD choosing the steps, 2 runs (2 to 5 atoms): 11 to 19 s each on 8 vCPUs (AMD EPYC).", "r²SCAN+rVV10 single point of a molecule in the DFT code, with a search for lower electronic states, 2 runs (2 to 5 atoms): 12 to 35 s each on 8 vCPUs (AMD EPYC).", "search for the step's paths with the learned potential PET-MAD and D3(BJ) (114 atoms): 1,998 s on 16 vCPUs (AMD EPYC).", "first guesses at the step's saddles with the learned potential PET-MAD and D3(BJ) (114 atoms): 372 s on 16 vCPUs (AMD EPYC).", "searches for saddles and their ends with a learned potential, and not DFT, 3 runs (114 atoms): 23 to 86 s each on one shared H100.", "turning groups about their bonds, with no energies: 3 s on 4 vCPUs (AMD EPYC).", "checks of the proposed structures with the learned potential PET-MAD and D3(BJ) (114 atoms): 259 s on 8 vCPUs (AMD EPYC).", "r²SCAN+rVV10 search for saddles and their ends in the DFT code, with the learned potential PET-MAD choosing the steps (114 atoms): 580 s on 16 vCPUs (AMD EPYC).", "rev-vdW-DF2 single point, with a search for lower electronic states, 3 runs (109 to 114 atoms): 36 to 56 s each on 16 vCPUs (AMD EPYC).", "optB88-vdW single point, with a search for lower electronic states, 3 runs (109 to 114 atoms): 33 to 46 s each on 16 vCPUs (AMD EPYC).", "HSE06-D3(BJ) single point, with a search for lower electronic states, 3 runs (109 to 114 atoms): 15 to 20 s each on one H200.", "ωB97M-V single point, with a search for lower electronic states, 3 runs (109 to 114 atoms): 31 to 41 s each on one H200.", "rev-vdW-DF2 single point of a molecule in the DFT code, with a search for lower electronic states, 2 runs (2 to 5 atoms): 11 to 25 s each on 8 vCPUs (AMD EPYC).", "optB88-vdW single point of a molecule in the DFT code, with a search for lower electronic states, 2 runs (2 to 5 atoms): 12 to 25 s each on 8 vCPUs (AMD EPYC).", "HSE06-D3(BJ) single point of a molecule in the DFT code, with a search for lower electronic states, 2 runs (2 to 5 atoms): 11 to 31 s each on 8 vCPUs (AMD EPYC).", "ωB97M-V single point of a molecule in the DFT code, with a search for lower electronic states, 2 runs (2 to 5 atoms): 34 to 54 s each on 8 vCPUs (AMD EPYC).", "rev-vdW-DF2 single points on 4 structures in the DFT code, with a search for lower electronic states (114 atoms): 179 s on 16 vCPUs (AMD EPYC).", "optB88-vdW single points on 4 structures in the DFT code, with a search for lower electronic states (114 atoms): 183 s on 16 vCPUs (AMD EPYC).", "HSE06-D3(BJ) single points on 4 structures in the DFT code, with a search for lower electronic states (114 atoms): 49 s on one H200.", "ωB97M-V single points on 4 structures in the DFT code, with a search for lower electronic states (114 atoms): 113 s on one H200.", "r²SCAN+rVV10 force constants by finite differences in the DFT code, 6 runs (109 to 114 atoms): 136 to 512 s each on 16 vCPUs (AMD EPYC).", "r²SCAN+rVV10 force constants by finite differences in the DFT code, 2 runs (2 to 5 atoms): 29 to 127 s each on 8 vCPUs (AMD EPYC)."]}